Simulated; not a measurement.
{"fragment": "CH3CH(CH3)O", "formula": "C3H7O", "face": "Al₃Ti(110)", "about": "Part of a network of reactions for the thermal atomic layer deposition of Al3Ti on itself. The slab was cut from the crystal at rev-vdW-DF2's lattice (a = 3.833, c = 8.610 Å), and is 8.1 Å thick, with its lowest 57% of atoms held and Al outermost. In rev-vdW-DF2 it had the lowest surface energy of 23 endings of 9 low-index faces that aren't polar, each in its smallest cell, at chemical potentials midway between those of the film's equilibria with its two neighbouring solids. In rev-vdW-DF2's tests of this slab with Cl, CO and an adatom, a finer k-mesh than the energies' moved an energy of adsorption by up to 0.03 eV (1.9%), a wider cell (where the site was the same) by 0.007 eV (0.5%), and more held layers by 0.07 eV (4.5%), where the percentages are of those energies' mean size.", "method": "Plane-wave PAW DFT. rev-vdW-DF2 made the structures and vibrations, from starts that learned potentials proposed, and r²SCAN+rVV10, optB88-vdW and RPBE are single points on those structures. optB88-vdW is close kin to rev-vdW-DF2, so their agreement shows little, and RPBE has no dispersion, so it binds large fragments too weakly. A star marks what is adsorbed. Each fragment is alone in its cell on a clean face, where a film that grows is crowded and rough. Energies are electronic, with no zero-point energy unless they say so. The slab is Al66Ti18, with its lowest 48 atoms held, in a cell of 1.40 nm² by 25 Å, with a dipole correction. Its k-mesh is 2×2 shifted for structures and 3×3 shifted for energies, which are extrapolated from a Gaussian smearing of 0.2 eV. Each energy had a search for lower electronic states. rev-vdW-DF2's also tested for a magnet, and the other methods have spin only where it found one. Free molecules and solids were relaxed in rev-vdW-DF2 too, in cells and meshes of their own, and each method has one cutoff for them and the slab. Atoms count as bonded within 1.22 times the sum of their covalent radii plus 0.1 Å, and hollows of different stacking aren't told apart. Wavenumbers are with the slab held still, so by the reduced mass the stretch of a bond to one of its atoms is too low, by up to about half where that atom is much the lighter.", "search": "The learned potential PET-MAD relaxed 112 starts, which were made by docking it at random sites. It then tried 64 changes to the lowest. Another learned potential relaxed 144 more starts. DFT relaxed 5 of the proposed structures.", "known_errors": ["Against 9 binding energies of H, O and small molecules on Ru, Rh and Ir, derived from measurements, the mean absolute error was 0.33 eV (29% of the mean size) in rev-vdW-DF2, 0.49 (43%) in r²SCAN+rVV10, 0.33 (29%) in optB88-vdW and 0.29 (25%) in RPBE. In rev-vdW-DF2, all of them were too strong. RPBE's error is mostly that of NH₃ and two alkanes, which it binds too weakly or not at all. In rev-vdW-DF2, 7 differences between them of over 0.2 eV (0.61 on average) were 25% off, and 100% had the right sign. So rev-vdW-DF2 missed our pass mark (0.2 eV and 25%, with differences under 50% off and 85% right in sign). Trends between faces are barely tested. No measured case had a halogen, a precursor or a large ligand, or was on Mo or a compound.", "A random 75 early fragments were searched again, about three times as hard and from another seed. In rev-vdW-DF2 that found a state over 0.1 eV lower (3% of a mean formation energy) in 6 of them, by at most 0.8 eV. The larger ones among them had had about 50 to 65 starts on PET-MAD, where later ones have 112."], "first_starts_that_became_something_else_on_PET-MAD": {"CH3C(CH3)O* + H*": 4}, "formation_energy_eV": {"reaction": "3 CH4(g) + H2O(g) → CH3CH(CH3)O* + 3.5 H2(g)", "rev-vdW-DF2": 0.57, "r²SCAN+rVV10": 0.76, "optB88-vdW": 0.43, "RPBE": 1.75, "range": "1.32 eV, 150% of their mean size (0.33 eV without RPBE)", "signs": "agree"}, "in_rev-vdW-DF2": {"bonded": "O to 2 Al", "bonds_to_the_slab_Å": {"O11–Al(s)": [1.9, 1.9]}, "own_bonds_Å": {"C1–C5": 1.52, "C5–C7": 1.52, "C5–O11": 1.47}, "bader_charge_e": -0.98, "bader_charges_e": {"C1": 0.02, "C5": 0.43, "C7": 0.02, "O11": -1.46}, "work_function_eV": {"clean": 4.3, "with_it": 3.88}, "largest_move_of_a_slab_atom_Å": 0.11, "wavenumbers_cm-1": "21 43 82 174 202 223 233 276 395 507 516 781 891 906 920 1076 1131 1153 1303 1322 1352 1367 1426 1429 1441 1451 2870 2928 2933 2999 3000 3011 3017", "structure_Å": "C1 0.00 0.00 3.31; H2 -0.03 0.67 4.18; H3 -0.90 0.19 2.71; H4 -0.03 -1.04 3.67; C5 1.26 0.25 2.51; H6 1.26 1.28 2.11; C7 2.53 0.01 3.31; H8 2.56 0.68 4.18; H9 3.43 0.21 2.70; H10 2.57 -1.03 3.67; O11 1.26 -0.65 1.34; Al(s) 2.65 -0.76 0.05; Al(s) -0.12 -0.76 0.05"}, "run_times": ["a search for a fragment's poses with the learned potential PET-MAD (95 atoms): 500 s on 16 vCPUs (AMD EPYC).", "relaxations with a learned potential, and not DFT (95 atoms): 32 s on one shared H100.", "rev-vdW-DF2 relaxation of a slab, 6 runs (84 to 95 atoms): 22 to 729 s each on 16 vCPUs (AMD EPYC, Intel Xeon).", "rev-vdW-DF2 single point on a slab, with a search for lower electronic states, 3 runs (84 to 95 atoms): 16 to 295 s each on 16 vCPUs (AMD EPYC, Intel Xeon).", "r²SCAN+rVV10 single point on a slab, with a search for lower electronic states, 2 runs (84 to 95 atoms): 87 to 660 s each on 16 vCPUs (AMD EPYC, Intel Xeon).", "optB88-vdW single point on a slab, with a search for lower electronic states, 2 runs (84 to 95 atoms): 23 to 32 s each on 16 vCPUs (AMD EPYC).", "RPBE single point on a slab, with a search for lower electronic states, 2 runs (84 to 95 atoms): 21 to 26 s each on 16 vCPUs (AMD EPYC).", "rev-vdW-DF2 force constants of an adsorbate by finite differences in the DFT code, 2 runs (95 atoms): 1,574 to 2,231 s each on 16 vCPUs (Intel Xeon)."]}